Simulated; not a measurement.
{"series": "The ions of FeCpX, in the gas", "what_changes": "the ligand X", "about": "These values are gathered from the members' own records, and the series may have further members that aren't given here. A pair of members is compared in the methods that have both. The methods disagree on it if two put it in opposite orders, each by more than any stated margin, and it's otherwise too close to tell if one is within that margin. Signs are counted likewise. A percentage is null where the mean size is within the margin. Agreement between methods doesn't show that they're right.", "quantities": [{"quantity": "the vertical ionisation energy, in eV", "methods_and_checks": ["Single points in PySCF, in a triple-zeta basis with diffuse functions (quadruple zeta for CCSD(T)), on ωB97X-D3(BJ) structures, with a shared spin–orbit shift and, unless the value is vertical, zero-point energy. A member may never have been made. The check that follows covers only the members that are marked as within it. On 24 measured vertical ionisation energies of transition metals' compounds (d⁰ and d¹⁰ halides and oxides, metallocenes and two carbonyls), ωB97M-V is off by a mean of 0.22 eV (2.3%), which passes the limit of 5% that was set beforehand, as do its trends."], "members": [{"member": "FeCp2 (X = Cp)", "note": "It's within the check. ωB97M-V's vertical ionisation energy is 0.33 eV (5%) below the measured value that our check had for this molecule. Either may be at fault.", "ωB97M-V": 6.55, "PBE0-D3(BJ)": 6.46, "r²SCAN-D4": 6.6, "B2GP-PLYP-D3(BJ)": 6.52}, {"member": "FeCpH (X = H)", "ωB97M-V": 8.34, "PBE0-D3(BJ)": 8.03, "r²SCAN-D4": 7.82, "B2GP-PLYP-D3(BJ)": 8.18, "CCSD(T)": 8.04}, {"member": "FeCpCl (X = Cl)", "ωB97M-V": 8.64, "PBE0-D3(BJ)": 8.37, "r²SCAN-D4": 8.16, "B2GP-PLYP-D3(BJ)": 8.44, "CCSD(T)": 8.42}, {"member": "FeCp(NH2) (X = NH2, amido)", "note": "In ωB97M-V, FeCp(NH2)⁺ at the neutral's structure is a mixture of spins (⟨S²⟩ is 4.18, against 3.75 for a pure quartet), and no energy is corrected for that.", "ωB97M-V": 7.66, "PBE0-D3(BJ)": 7.37, "r²SCAN-D4": 7.07, "B2GP-PLYP-D3(BJ)": 7.75, "CCSD(T)": 7.59}, {"member": "FeCp(OH) (X = OH, hydroxo)", "note": "In ωB97M-V, FeCp(OH)⁺ at the neutral's structure is a mixture of spins (⟨S²⟩ is 4.25, against 3.75 for a pure quartet), and no energy is corrected for that.", "ωB97M-V": 8.15, "PBE0-D3(BJ)": 8.0, "r²SCAN-D4": 7.67, "B2GP-PLYP-D3(BJ)": 8.31, "CCSD(T)": 8.18}], "agreement": {"margin": 0.05, "all methods": {"on_each_member's_sign": {"agree": 5, "disagree": 0}, "on_each_pair's_order": {"agree": 9, "disagree": 1}}, "PBE0-D3(BJ) against ωB97M-V": {"on_each_member's_sign": {"agree": 5, "disagree": 0}, "on_each_pair's_order": {"agree": 9, "disagree": 0, "too_close_to_tell": 1}, "mean_difference": -0.222, "mean_absolute_difference_as_percent_of_the_mean_size": 2.8, "mean_absolute_difference_in_changes_between_members_as_percent_of_their_mean_size": 11.9}, "r²SCAN-D4 against ωB97M-V": {"on_each_member's_sign": {"agree": 5, "disagree": 0}, "on_each_pair's_order": {"agree": 10, "disagree": 0}, "mean_difference": -0.404, "mean_absolute_difference_as_percent_of_the_mean_size": 5.4, "mean_absolute_difference_in_changes_between_members_as_percent_of_their_mean_size": 27.2}, "B2GP-PLYP-D3(BJ) against ωB97M-V": {"on_each_member's_sign": {"agree": 5, "disagree": 0}, "on_each_pair's_order": {"agree": 9, "disagree": 1}, "mean_difference": -0.028, "mean_absolute_difference_as_percent_of_the_mean_size": 1.6, "mean_absolute_difference_in_changes_between_members_as_percent_of_their_mean_size": 20.0}, "CCSD(T) against ωB97M-V": {"on_each_member's_sign": {"agree": 4, "disagree": 0}, "on_each_pair's_order": {"agree": 5, "disagree": 1}, "mean_difference": -0.14, "mean_absolute_difference_as_percent_of_the_mean_size": 1.9, "mean_absolute_difference_in_changes_between_members_as_percent_of_their_mean_size": 36.4}}}, {"quantity": "the adiabatic ionisation energy, in eV", "methods_and_checks": ["Single points in PySCF, in a triple-zeta basis with diffuse functions (quadruple zeta for CCSD(T)), on ωB97X-D3(BJ) structures, with a shared spin–orbit shift and, unless the value is vertical, zero-point energy. A member may never have been made. Each ion has the lowest form that any start reached. Other isomers weren't searched for, and may lie lower. The check that follows covers only the members that are marked as within it. On 23 measured adiabatic ionisation energies of transition metals' compounds (small oxides, carbonyls, Cp compounds and three monofluorides), ωB97M-V is off by a mean of 0.22 eV (2.9%), which passes the limit of 5% that was set beforehand, as do its trends."], "members": [{"member": "FeCp2 (X = Cp)", "note": "It's within the check.", "ωB97M-V": 6.44, "PBE0-D3(BJ)": 6.36, "r²SCAN-D4": 6.5, "B2GP-PLYP-D3(BJ)": 6.45}, {"member": "FeCpH (X = H)", "note": "FeCpH⁺ has 1 stretched or broken Fe–H bond (2.54 Å) and 1 new C–H contact at a bonding distance (1.11 Å). So this value isn't comparable with an intact ion's.", "ωB97M-V": 7.64, "PBE0-D3(BJ)": 7.71, "r²SCAN-D4": 7.79, "B2GP-PLYP-D3(BJ)": 7.56, "CCSD(T)": 7.94}, {"member": "FeCpCl (X = Cl)", "note": "The methods disagree on the spin of FeCpCl⁺: in CCSD(T) the sextet, at the neutral's structure, is 0.07 eV below the relaxed quartet that is given, in electronic energy. The methods disagree on the spin of FeCpCl⁺: the sextet is lower in PBE0-D3(BJ) and B2GP-PLYP-D3(BJ), by up to 0.23 eV. The relaxed FeCpCl⁺ is taken as the quartet in every method. In B2GP-PLYP-D3(BJ) the adiabatic ionisation energy is above the vertical one, by up to 0.17 eV in electronic energy, which a method's own lowest structures and states couldn't give. These are single points on ωB97X-D3(BJ)'s, so at least one of the two values is poor there. Its own record has more doubts.", "ωB97M-V": 8.43, "PBE0-D3(BJ)": 8.32, "r²SCAN-D4": 8.03, "B2GP-PLYP-D3(BJ)": 8.57, "CCSD(T)": 8.45}, {"member": "FeCp(NH2) (X = NH2, amido)", "note": "In the reference determinant of CCSD(T), FeCp(NH2)⁺ is a mixture of spins (⟨S²⟩ is 4.31, against 3.75 for a pure quartet), which makes CCSD(T) and B2GP-PLYP-D3(BJ) less sure. FeCp(NH2)⁺ keeps 1 imaginary mode, of up to 106i cm⁻¹, which pushing the atoms that way didn't remove.", "ωB97M-V": 7.5, "PBE0-D3(BJ)": 7.25, "r²SCAN-D4": 6.89, "B2GP-PLYP-D3(BJ)": 7.6, "CCSD(T)": 7.37}, {"member": "FeCp(OH) (X = OH, hydroxo)", "note": "The methods disagree on the spin of FeCp(OH)⁺: the sextet is lower in B2GP-PLYP-D3(BJ), by up to 0.14 eV. The relaxed FeCp(OH)⁺ is taken as the quartet in every method. In ωB97M-V, FeCp(OH)⁺ is a mixture of spins (⟨S²⟩ is 4.15, against 3.75 for a pure quartet), and no energy is corrected for that.", "ωB97M-V": 7.95, "PBE0-D3(BJ)": 7.82, "r²SCAN-D4": 7.47, "B2GP-PLYP-D3(BJ)": 8.14, "CCSD(T)": 7.93}], "agreement": {"margin": 0.05, "all methods": {"on_each_member's_sign": {"agree": 5, "disagree": 0}, "on_each_pair's_order": {"agree": 8, "disagree": 1, "too_close_to_tell": 1}}, "PBE0-D3(BJ) against ωB97M-V": {"on_each_member's_sign": {"agree": 5, "disagree": 0}, "on_each_pair's_order": {"agree": 10, "disagree": 0}, "mean_difference": -0.1, "mean_absolute_difference_as_percent_of_the_mean_size": 1.7, "mean_absolute_difference_in_changes_between_members_as_percent_of_their_mean_size": 15.6}, "r²SCAN-D4 against ωB97M-V": {"on_each_member's_sign": {"agree": 5, "disagree": 0}, "on_each_pair's_order": {"agree": 9, "disagree": 1}, "mean_difference": -0.256, "mean_absolute_difference_as_percent_of_the_mean_size": 4.5, "mean_absolute_difference_in_changes_between_members_as_percent_of_their_mean_size": 46.5}, "B2GP-PLYP-D3(BJ) against ωB97M-V": {"on_each_member's_sign": {"agree": 5, "disagree": 0}, "on_each_pair's_order": {"agree": 9, "disagree": 0, "too_close_to_tell": 1}, "mean_difference": 0.072, "mean_absolute_difference_as_percent_of_the_mean_size": 1.4, "mean_absolute_difference_in_changes_between_members_as_percent_of_their_mean_size": 15.1}, "CCSD(T) against ωB97M-V": {"on_each_member's_sign": {"agree": 4, "disagree": 0}, "on_each_pair's_order": {"agree": 5, "disagree": 0, "too_close_to_tell": 1}, "mean_difference": 0.0425, "mean_absolute_difference_as_percent_of_the_mean_size": 1.5, "mean_absolute_difference_in_changes_between_members_as_percent_of_their_mean_size": 42.9}}}, {"quantity": "the adiabatic electron affinity, in eV", "methods_and_checks": ["Single points in PySCF, in a triple-zeta basis with diffuse functions (quadruple zeta for CCSD(T)), on ωB97X-D3(BJ) structures, with a shared spin–orbit shift and, unless the value is vertical, zero-point energy. A member may never have been made. Each ion has the lowest form that any start reached. Other isomers weren't searched for, and may lie lower. The check that follows covers only the members that are marked as within it. On 36 measured adiabatic electron affinities of transition metals' compounds (mostly oxides and carbonyls, with only two halides), ωB97M-V is off by a mean of 0.20 eV (9.8%), which passes the limit of 12% that was set beforehand, as do its trends."], "members": [{"member": "FeCp2 (X = Cp)", "note": "In ωB97M-V the anion lies above the neutral and a free electron, so it's at best metastable.", "ωB97M-V": -0.01, "PBE0-D3(BJ)": 0.01, "r²SCAN-D4": -0.5, "B2GP-PLYP-D3(BJ)": -0.43}, {"member": "FeCpH (X = H)", "ωB97M-V": 0.82, "PBE0-D3(BJ)": 0.63, "r²SCAN-D4": 0.84, "B2GP-PLYP-D3(BJ)": 0.89, "CCSD(T)": 0.71}, {"member": "FeCpCl (X = Cl)", "ωB97M-V": 1.27, "PBE0-D3(BJ)": 1.05, "r²SCAN-D4": 1.23, "B2GP-PLYP-D3(BJ)": 1.29, "CCSD(T)": 1.16}, {"member": "FeCp(NH2) (X = NH2, amido)", "note": "In the reference determinant of CCSD(T), FeCp(NH2)⁻ is a mixture of spins (⟨S²⟩ is 4.25, against 3.75 for a pure quartet), which makes CCSD(T) and B2GP-PLYP-D3(BJ) less sure. In B2GP-PLYP-D3(BJ), FeCp(NH2)⁻ slid away from the electronic state that it started in.", "ωB97M-V": 0.57, "PBE0-D3(BJ)": 0.41, "r²SCAN-D4": 0.6, "B2GP-PLYP-D3(BJ)": -0.01, "CCSD(T)": 0.5}, {"member": "FeCp(OH) (X = OH, hydroxo)", "note": "In the reference determinant of CCSD(T), FeCp(OH)⁻ is a mixture of spins (⟨S²⟩ is 4.26, against 3.75 for a pure quartet), which makes CCSD(T) and B2GP-PLYP-D3(BJ) less sure. In B2GP-PLYP-D3(BJ), FeCp(OH)⁻ slid away from the electronic state that it started in.", "ωB97M-V": 0.67, "PBE0-D3(BJ)": 0.51, "r²SCAN-D4": 0.71, "B2GP-PLYP-D3(BJ)": 0.22, "CCSD(T)": 0.59}], "agreement": {"margin": 0.05, "all methods": {"on_each_member's_sign": {"agree": 3, "disagree": 0, "too_close_to_tell": 2}, "on_each_pair's_order": {"agree": 10, "disagree": 0}}, "PBE0-D3(BJ) against ωB97M-V": {"on_each_member's_sign": {"agree": 4, "disagree": 0, "too_close_to_tell": 1}, "on_each_pair's_order": {"agree": 10, "disagree": 0}, "mean_difference": -0.142, "mean_absolute_difference_as_percent_of_the_mean_size": 22.5, "mean_absolute_difference_in_changes_between_members_as_percent_of_their_mean_size": 18.1}, "r²SCAN-D4 against ωB97M-V": {"on_each_member's_sign": {"agree": 4, "disagree": 0, "too_close_to_tell": 1}, "on_each_pair's_order": {"agree": 10, "disagree": 0}, "mean_difference": -0.088, "mean_absolute_difference_as_percent_of_the_mean_size": 18.6, "mean_absolute_difference_in_changes_between_members_as_percent_of_their_mean_size": 40.2}, "B2GP-PLYP-D3(BJ) against ωB97M-V": {"on_each_member's_sign": {"agree": 3, "disagree": 0, "too_close_to_tell": 2}, "on_each_pair's_order": {"agree": 10, "disagree": 0}, "mean_difference": -0.272, "mean_absolute_difference_as_percent_of_the_mean_size": 46.1, "mean_absolute_difference_in_changes_between_members_as_percent_of_their_mean_size": 63.0}, "CCSD(T) against ωB97M-V": {"on_each_member's_sign": {"agree": 4, "disagree": 0}, "on_each_pair's_order": {"agree": 6, "disagree": 0}, "mean_difference": -0.0925, "mean_absolute_difference_as_percent_of_the_mean_size": 11.1, "mean_absolute_difference_in_changes_between_members_as_percent_of_their_mean_size": 6.7}}}, {"quantity": "the peak of the total cross section for ionisation by electrons, in Å²", "methods_and_checks": ["The binary-encounter-Bethe (BEB) model, on PySCF's Hartree–Fock orbitals with its threshold moved to DFT's ionisation energy, or on G₀W₀'s levels from ωB97X-D3(BJ). Both have core potentials beyond Ne. On 1 measured peak cross section of a transition metal's compound, BEB on Hartree–Fock's levels is off by 0.30 Å² (2.0%), but that is too few to judge."], "members": [{"member": "FeCp2 (X = Cp)", "BEB on Hartree–Fock's levels": 25.6, "BEB on G₀W₀'s levels": 29.2}, {"member": "FeCpH (X = H)", "BEB on Hartree–Fock's levels": 14.1, "BEB on G₀W₀'s levels": 15.6}, {"member": "FeCpCl (X = Cl)", "BEB on Hartree–Fock's levels": 16.4, "BEB on G₀W₀'s levels": 18.3}, {"member": "FeCp(NH2) (X = NH2, amido)", "BEB on Hartree–Fock's levels": 16.4, "BEB on G₀W₀'s levels": 18.7}, {"member": "FeCp(OH) (X = OH, hydroxo)", "BEB on Hartree–Fock's levels": 15.2, "BEB on G₀W₀'s levels": 17.5}], "agreement": {"BEB on G₀W₀'s levels against BEB on Hartree–Fock's levels": {"on_each_member's_sign": {"agree": 5, "disagree": 0}, "on_each_pair's_order": {"agree": 9, "disagree": 0, "too_close_to_tell": 1}, "mean_difference": 2.32, "mean_absolute_difference_as_percent_of_the_mean_size": 13.2, "mean_absolute_difference_in_changes_between_members_as_percent_of_their_mean_size": 19.0}}}, {"quantity": "the mean static electronic polarisability, in Å³", "methods_and_checks": ["ωB97M-V without its VV10 term, in PySCF, with all electrons in x2c-TZVPPall and diffuse functions. The polarisability is the electronic part alone, from the dipole in small static fields. The check that follows covers only the members that are marked as within it. On 16 measured polarisabilities (of hydrides, halides, three metallocenes and OsO4), ωB97M-V is off by a mean of 0.31 Å³ (3.6%), which passes the limit of 6% that was set beforehand, as do its trends."], "members": [{"member": "FeCp2 (X = Cp)", "note": "It's within the check.", "ωB97M-V": 18.0}, {"member": "FeCpH (X = H)", "ωB97M-V": 12.0}, {"member": "FeCpCl (X = Cl)", "ωB97M-V": 13.5}, {"member": "FeCp(NH2) (X = NH2, amido)", "ωB97M-V": 13.4}, {"member": "FeCp(OH) (X = OH, hydroxo)", "ωB97M-V": 12.2}]}]}